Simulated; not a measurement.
{"series": "Responses to fields and strains: AlN with 8 X on cation sites and 8 Zr on cation sites, in a cell of 48 formula units, as a film at +1% strain", "what_changes": "the element X", "about": "These values are gathered from the members' own records, and the series may have further members that aren't given here. A pair of members is compared in the methods that have both. The methods disagree on it if two put it in opposite orders, each by more than any stated margin, and it's otherwise too close to tell if one is within that margin. Signs are counted likewise. A percentage is null where the mean size is within the margin. Agreement between methods doesn't show that they're right.", "quantities": [{"quantity": "the wurtzite phase's static permittivity along c", "methods_and_checks": ["DFT, for one domain at 0 K, from structures that the learned potential PET-MAD proposed. Each functional has its own relaxations. Against measurements, the static permittivity of stress-free cells in r²SCAN+rVV10 had errors of −35 to +15% (9 values) in AlN and its alloys."], "members": [{"member": "Mg", "r²SCAN+rVV10": 13.45, "r²SCAN": 13.42, "PBEsol": 14.56, "LDA": 14.35}, {"member": "Ca", "r²SCAN+rVV10": 13.71, "r²SCAN": 14.03, "PBEsol": 14.61, "LDA": 14.22}, {"member": "Zn", "r²SCAN+rVV10": 14.36, "r²SCAN": 14.44, "PBEsol": 15.58, "LDA": 15.21}], "agreement": {"margin": 0.05, "all methods": {"on_each_member's_sign": {"agree": 3, "disagree": 0}, "on_each_pair's_order": {"agree": 2, "disagree": 1}}, "r²SCAN against r²SCAN+rVV10": {"on_each_member's_sign": {"agree": 3, "disagree": 0}, "on_each_pair's_order": {"agree": 3, "disagree": 0}, "mean_difference": 0.123, "mean_absolute_difference_as_percent_of_the_mean_size": 1.0, "mean_absolute_difference_in_changes_between_members_as_percent_of_their_mean_size": 38.5}, "PBEsol against r²SCAN+rVV10": {"on_each_member's_sign": {"agree": 3, "disagree": 0}, "on_each_pair's_order": {"agree": 2, "disagree": 0, "too_close_to_tell": 1}, "mean_difference": 1.08, "mean_absolute_difference_as_percent_of_the_mean_size": 7.8, "mean_absolute_difference_in_changes_between_members_as_percent_of_their_mean_size": 35.2}, "LDA against r²SCAN+rVV10": {"on_each_member's_sign": {"agree": 3, "disagree": 0}, "on_each_pair's_order": {"agree": 2, "disagree": 1}, "mean_difference": 0.753, "mean_absolute_difference_as_percent_of_the_mean_size": 5.4, "mean_absolute_difference_in_changes_between_members_as_percent_of_their_mean_size": 42.9}}}, {"quantity": "the wurtzite phase's e33, in C/m²", "methods_and_checks": ["DFT, for one domain at 0 K, from structures that the learned potential PET-MAD proposed. Each functional has its own relaxations. Against measurements, the constants e of stress-free cells in r²SCAN+rVV10 had errors of −13 to +24% (14 values) in AlN and its alloys."], "members": [{"member": "Mg", "r²SCAN+rVV10": 2.69, "r²SCAN": 2.61, "PBEsol": 2.86, "LDA": 2.99}, {"member": "Ca", "r²SCAN+rVV10": 2.01, "r²SCAN": 1.88, "PBEsol": 2.17, "LDA": 2.34}, {"member": "Zn", "r²SCAN+rVV10": 2.37, "r²SCAN": 2.29, "PBEsol": 2.54, "LDA": 2.65}], "agreement": {"margin": 0.015, "all methods": {"on_each_member's_sign": {"agree": 3, "disagree": 0}, "on_each_pair's_order": {"agree": 3, "disagree": 0}}, "r²SCAN against r²SCAN+rVV10": {"on_each_member's_sign": {"agree": 3, "disagree": 0}, "on_each_pair's_order": {"agree": 3, "disagree": 0}, "mean_difference": -0.0967, "mean_absolute_difference_as_percent_of_the_mean_size": 4.1, "mean_absolute_difference_in_changes_between_members_as_percent_of_their_mean_size": 7.4}, "PBEsol against r²SCAN+rVV10": {"on_each_member's_sign": {"agree": 3, "disagree": 0}, "on_each_pair's_order": {"agree": 3, "disagree": 0}, "mean_difference": 0.167, "mean_absolute_difference_as_percent_of_the_mean_size": 7.1, "mean_absolute_difference_in_changes_between_members_as_percent_of_their_mean_size": 1.5}, "LDA against r²SCAN+rVV10": {"on_each_member's_sign": {"agree": 3, "disagree": 0}, "on_each_pair's_order": {"agree": 3, "disagree": 0}, "mean_difference": 0.303, "mean_absolute_difference_as_percent_of_the_mean_size": 12.9, "mean_absolute_difference_in_changes_between_members_as_percent_of_their_mean_size": 7.4}}}, {"quantity": "the wurtzite phase's d33 with its plane clamped, in pm/V", "methods_and_checks": ["DFT, for one domain at 0 K, from structures that the learned potential PET-MAD proposed. Each functional has its own relaxations. Against measurements, the constants d of stress-free cells in r²SCAN+rVV10 had errors of −22 to +28% (9 values) in AlN and its alloys."], "members": [{"member": "Mg", "r²SCAN+rVV10": 12.94, "r²SCAN": 12.43, "PBEsol": 15.62, "LDA": 15.75}, {"member": "Ca", "r²SCAN+rVV10": 9.92, "r²SCAN": 9.24, "PBEsol": 11.91, "LDA": 12.47}, {"member": "Zn", "r²SCAN+rVV10": 9.74, "r²SCAN": 9.39, "PBEsol": 11.56, "LDA": 11.45}], "agreement": {"margin": 0.05, "all methods": {"on_each_member's_sign": {"agree": 3, "disagree": 0}, "on_each_pair's_order": {"agree": 2, "disagree": 1}}, "r²SCAN against r²SCAN+rVV10": {"on_each_member's_sign": {"agree": 3, "disagree": 0}, "on_each_pair's_order": {"agree": 2, "disagree": 1}, "mean_difference": -0.513, "mean_absolute_difference_as_percent_of_the_mean_size": 4.7, "mean_absolute_difference_in_changes_between_members_as_percent_of_their_mean_size": 10.3}, "PBEsol against r²SCAN+rVV10": {"on_each_member's_sign": {"agree": 3, "disagree": 0}, "on_each_pair's_order": {"agree": 3, "disagree": 0}, "mean_difference": 2.16, "mean_absolute_difference_as_percent_of_the_mean_size": 19.9, "mean_absolute_difference_in_changes_between_members_as_percent_of_their_mean_size": 26.9}, "LDA against r²SCAN+rVV10": {"on_each_member's_sign": {"agree": 3, "disagree": 0}, "on_each_pair's_order": {"agree": 3, "disagree": 0}, "mean_difference": 2.36, "mean_absolute_difference_as_percent_of_the_mean_size": 21.7, "mean_absolute_difference_in_changes_between_members_as_percent_of_their_mean_size": 34.4}}}, {"quantity": "the wurtzite phase's thickness coupling kt², in %", "methods_and_checks": ["DFT, for one domain at 0 K, from structures that the learned potential PET-MAD proposed. Each functional has its own relaxations. Against measurements, the coupling of stress-free cells in r²SCAN+rVV10 had errors of −4 to +94% (7 values) in AlN and its alloys."], "members": [{"member": "Mg", "r²SCAN+rVV10": 22.6, "r²SCAN": 21.4, "PBEsol": 25.8, "LDA": 27.1}, {"member": "Ca", "r²SCAN+rVV10": 14.1, "r²SCAN": 12.2, "PBEsol": 16.7, "LDA": 18.8}, {"member": "Zn", "r²SCAN+rVV10": 15.4, "r²SCAN": 14.4, "PBEsol": 17.6, "LDA": 18.4}], "agreement": {"margin": 0.15, "all methods": {"on_each_member's_sign": {"agree": 3, "disagree": 0}, "on_each_pair's_order": {"agree": 2, "disagree": 1}}, "r²SCAN against r²SCAN+rVV10": {"on_each_member's_sign": {"agree": 3, "disagree": 0}, "on_each_pair's_order": {"agree": 3, "disagree": 0}, "mean_difference": -1.37, "mean_absolute_difference_as_percent_of_the_mean_size": 7.9, "mean_absolute_difference_in_changes_between_members_as_percent_of_their_mean_size": 10.6}, "PBEsol against r²SCAN+rVV10": {"on_each_member's_sign": {"agree": 3, "disagree": 0}, "on_each_pair's_order": {"agree": 3, "disagree": 0}, "mean_difference": 2.67, "mean_absolute_difference_as_percent_of_the_mean_size": 15.4, "mean_absolute_difference_in_changes_between_members_as_percent_of_their_mean_size": 11.8}, "LDA against r²SCAN+rVV10": {"on_each_member's_sign": {"agree": 3, "disagree": 0}, "on_each_pair's_order": {"agree": 2, "disagree": 1}, "mean_difference": 4.07, "mean_absolute_difference_as_percent_of_the_mean_size": 23.4, "mean_absolute_difference_in_changes_between_members_as_percent_of_their_mean_size": 20.0}}}, {"quantity": "the wurtzite phase's C33, in GPa", "methods_and_checks": ["DFT, for one domain at 0 K, from structures that the learned potential PET-MAD proposed. Each functional has its own relaxations. Against measurements, the stiffness of stress-free cells in r²SCAN+rVV10 had errors of −16 to +14% (19 values) in AlN and its alloys."], "members": [{"member": "Mg", "r²SCAN+rVV10": 208.0, "r²SCAN": 210.0, "PBEsol": 183.0, "LDA": 190.0}, {"member": "Ca", "r²SCAN+rVV10": 203.0, "r²SCAN": 203.0, "PBEsol": 183.0, "LDA": 188.0}, {"member": "Zn", "r²SCAN+rVV10": 243.0, "r²SCAN": 244.0, "PBEsol": 220.0, "LDA": 231.0}], "agreement": {"margin": 1.5, "all methods": {"on_each_member's_sign": {"agree": 3, "disagree": 0}, "on_each_pair's_order": {"agree": 2, "disagree": 0, "too_close_to_tell": 1}}, "r²SCAN against r²SCAN+rVV10": {"on_each_member's_sign": {"agree": 3, "disagree": 0}, "on_each_pair's_order": {"agree": 3, "disagree": 0}, "mean_difference": 1.0, "mean_absolute_difference_as_percent_of_the_mean_size": 0.5, "mean_absolute_difference_in_changes_between_members_as_percent_of_their_mean_size": 5.0}, "PBEsol against r²SCAN+rVV10": {"on_each_member's_sign": {"agree": 3, "disagree": 0}, "on_each_pair's_order": {"agree": 2, "disagree": 0, "too_close_to_tell": 1}, "mean_difference": -22.7, "mean_absolute_difference_as_percent_of_the_mean_size": 10.4, "mean_absolute_difference_in_changes_between_members_as_percent_of_their_mean_size": 12.5}, "LDA against r²SCAN+rVV10": {"on_each_member's_sign": {"agree": 3, "disagree": 0}, "on_each_pair's_order": {"agree": 3, "disagree": 0}, "mean_difference": -15.0, "mean_absolute_difference_as_percent_of_the_mean_size": 6.9, "mean_absolute_difference_in_changes_between_members_as_percent_of_their_mean_size": 15.0}}}]}